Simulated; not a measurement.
{"formula": "InAlBi2", "space_group": "I-42d", "property": "electron–phonon coupling and superconductivity", "method": {"name": "An attempt at harmonic phonons and their coupling to the electrons by linear response in PBEsol, with spin–orbit coupling, and then at the isotropic Eliashberg equations, with an assumed μ* of 0.13, the conventional value (arXiv:cond-mat/9604124), which we take at the phonons' root mean square energy", "program": "dft"}, "notes": ["The second relaxation and the linear response have no dispersion forces.", "The second relaxation has no spin–orbit coupling.", "It's in PBEsol since we don't run r²SCAN's linear response with spin–orbit coupling."], "caution": "Some of these results are doubtful; see the notes after them.", "structure": {"cell": {"a": 6.528, "c": 13.021}, "sites": [["In", "4a", 0, 0, 0], ["Al", "4b", 0, 0, 0.5], ["Bi", "8d", 0.2706, 0.25, 0.125]], "relaxed_in": "r²SCAN+rVV10", "starting_structure": "a calculated one from the Alexandria database"}, "values": {"electron_phonon_coupling_lambda": null, "superconducting_temperature_K": null}, "ground_state": {"method": "r²SCAN+rVV10", "program": "dft", "energy_above_hull_meV_per_atom": 13, "magnetic_order": "none"}, "notes_on_the_results": {"notes": ["No value is given. It is a semimetal or a poor metal, with a plasma energy of 1.5 eV in PBEsol, whose few carriers depend too much on the functional and the mesh.", "The run for the linear response has 4.2 times as many states at the Fermi level as the ground state's, so its coupling could be that of another state. Relaxed again, its volume is 0.3% larger. The run's numbers follow all the same. They may be far off.", "The DFT code relaxed the crystal again in PBEsol, where its volume is 0.3% larger. Linear response gave its harmonic phonons and their coupling to the electrons, with spin–orbit coupling, on a mesh that stands for a supercell 13 Å wide. The electrons' smearing of 0.4 eV, with which the phonons were calculated, can hide a weak charge-density wave. For the sums over the Fermi surface, the phonons and their coupling were interpolated onto a much denser mesh.", "Coupling: λ = 0.07, with 0.08 states per eV per atom at PBEsol's Fermi level. The phonons that couple have a logarithmic mean of 7.7 meV and a root mean square of 16.5 meV, so λ⟨ω²⟩ = 19 meV². That product goes inversely as the mass of the atoms that move, so it weighs light atoms most, and compares the strength of scattering only between crystals of like masses. The highest phonon is 34.0 meV.", "Phonons under 8.6 meV give half of λ. By wavevector, the 18% of the zone that couples most strongly gives half. The three lowest of the 24 branches give 25%. By the atoms that move, In gives 0.01, Al gives 0.01 and Bi gives 0.04.", "Transition: the isotropic Eliashberg equations give none down to 0.1 K with an assumed repulsion of μ* = 0.13, or even 0.10.", "The coupling makes the electrons 1 + λ = 1.07 times as heavy, and with that their heat capacity over the temperature is γ = 0.84 mJ/(mol K²) per formula unit. The bands alone give a plasma energy of E = 1.5 eV and a Fermi speed of v = 0.59 × 10⁶ m/s, in the mean over directions. With no isotropic transition, no gap, penetration depth or coherence length is given.", "With an eighth of the points on the mesh for the Fermi surface, λ comes out 3% higher. The full mesh's density of states is within 3% of the converged one. The phonons' own mesh wasn't refined. The phonons were calculated directly at none of the wavevectors that would double the primitive cell, so an instability there could be missed.", "The remaining notes are on the crystal's structure and ground state.", "The ground state's bands, in r²SCAN+rVV10, touch or overlap only slightly, and that functional can close a real gap."], "on_the_method": {"known_error": "In our tests on 11 heavy superconductors it gave 0.4 to 3.4 times the measured transition temperatures, and typically 0.8 times. Those runs had passed the checks that this one failed."}}, "run_times": {"this_property": ["PBEsol single point, 2 runs (8 atoms): 9 s (32 k-points) and 11 s (392 k-points) on 4 vCPUs.", "PBEsol relaxation (8 atoms, 147 k-points, 4 steps): 11 s on 4 vCPUs (AMD EPYC).", "PBEsol+SOC DFPT electron–phonon coupling with its ground state, Boltzmann resistivity and Eliashberg equations (8 atoms, 243 k-points, 9-point q-mesh, 4,608-point fine k- and q-mesh): 8.8 h on 60 vCPUs (Intel Xeon).", "Together these used 527 vCPU-hours."]}}